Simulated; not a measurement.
{"formula": "Ca4AsNTe", "space_group": "Cmcm", "property": "lattice thermal conductivity", "of": {"temperature_K": 600}, "method": {"name": "the phonons' Boltzmann equation with three-phonon, four-phonon and isotope scattering, and wave-like tunnelling between branches, on forces from r²SCAN+rVV10", "program": "The DFT code, phono3py 4.13 and FourPhonon 1.3, with our own scripts for the force constants", "known_error": "In our tests near 300 K, some in PBEsol, crystals that were too anharmonic for this method or had imaginary modes came out at 0.3 to 4 times the measured value."}, "notes": ["The crystal is taken as perfectly ordered, and any mixing of its elements on one kind of site, as in a solid solution, would usually lower the conductivity, and greatly if their masses differ widely.", "An element's sites are numbered in the order in which the structure lists them.", "Wavevectors q are in the reciprocal axes of the conventional cell. After ≡ comes the shortest equivalent one.", "The values leave out spin–orbit coupling.", "The remaining notes are on the crystal's structure and ground state.", "Without spin–orbit coupling, a narrow gap in r²SCAN+rVV10 of a compound of Sb, Te, Hg or Tl can be too wide as well as too narrow."], "caution": "Some of these results are doubtful; see the notes after them.", "values": {"conductivity_W_per_m_K": null}, "structure": {"cell": {"a": 6.635, "b": 15.467, "c": 6.642}, "sites": [["Ca", "4c", 0, 0.0831, 0.25], ["Ca", "4c", 0, 0.4031, 0.25], ["Ca", "8d", 0.25, 0.25, 0], ["As", "4c", 0, 0.8872, 0.25], ["N", "4c", 0, 0.2505, 0.25], ["Te", "4c", 0, 0.6042, 0.25]], "relaxed_in": "r²SCAN+rVV10", "starting_structure": "a calculated one from the Alexandria database"}, "ground_state": {"method": "r²SCAN+rVV10", "program": "dft", "energy_above_hull_meV_per_atom": 8, "magnetic_order": "none"}, "notes_on_the_results": {"notes": ["The conductivity isn't settled, since at 600 K the calculated widths of its phonons are on average 11.8% of their frequencies, and we trust this perturbation theory only up to 8%. Without four-phonon scattering, whose calculated rates are unsure once they are so high, the mean width would be 5.5%. The fitted force constants give no imaginary phonon.", "The solution itself came to 0.98 W/(m K), as a mean over directions. That and the figures below may be far off, and count as no values. In our tests, crystals that were too anharmonic mostly came out at 0.4 to 0.9 times their measured conductivities, but CuI at 4 times. The force constants were fitted to the forces in 100 randomly displaced supercells, with Born charges found by perturbation theory with r²SCAN.", "By direction, the solution came to 1.13 W/(m K) along a, 0.63 along b and 1.20 along c.", "The heat capacity is 1.66 MJ/(m³ K). In displacements as large as classical thermal motion's, the cubic forces are 22% of the harmonic ones. The strongest bonds set that figure, which says little of a loosely held atom. Over all the modes, most of which carry little heat, the phonons' widths are on average 11.8% of their frequencies, and would be 5.5% without four-phonon scattering. Four-phonon collisions make 23% of the scattering of those that carry the heat.", "Half of the heat is carried by phonons below 44 cm⁻¹, and nine tenths below 435, in a spectrum that reaches 514. Half is carried by free paths of over 6.8 nm, in modes that hold 0.59% of the heat capacity. Half is carried by phonons that are faster than 2.8 km/s, and half by those that live longer than 2.6 ps. These medians follow whichever modes still carry the heat, so more scattering can raise them.", "By frequency, in steps of 50 cm⁻¹ from zero, the shares of the heat are 53, 10, 5, 5, 5, 3, 5, 2, 4 and 7%. By branch, counted from the lowest at each wavevector, the first 6 carry 23, 23, 12, 1, 2 and 1%, and the other 36 together 39%.", "These are the 8 modes with the largest shares of the heat on this mesh of 486 wavevectors, each with its number of equivalent wavevectors, its frequency, speed and lifetime, and their joint share: branch 1 at q = (1/9, 0, 0), ×2, 16 cm⁻¹, 2.8 km/s, 44 ps, 3.9%; branch 2 at q = (0, 1/3, 0), ×2, 20 cm⁻¹, 2.6 km/s, 35 ps, 3.9%; branch 1 at q = (0, 0, 1/9), ×2, 16 cm⁻¹, 2.8 km/s, 38 ps, 3.4%; branch 2 at q = (1/9, 0, 0), ×2, 21 cm⁻¹, 3.6 km/s, 21 ps, 3.2%; branch 2 at q = (0, 0, 1/9), ×2, 21 cm⁻¹, 3.6 km/s, 21 ps, 3.1%; branch 1 at q = (1/9, 0, 1/9), ×4, 22 cm⁻¹, 2.8 km/s, 18 ps, 3.0%; branch 1 at q = (0, 1/3, 1/9), ×4, 29 cm⁻¹, 3.1 km/s, 12 ps, 3.0%; branch 3 at q = (1/9, 0, 1/9), ×4, 43 cm⁻¹, 5.0 km/s, 5.6 ps, 2.9%. The modes nearest Γ also stand for the longer waves that the mesh misses, so their shares, and those of the lowest frequencies, depend on the mesh. The four-phonon rates are sampled at random, so the lifetime and share of a mode that is scattered mostly that way can be far off.", "It would be 41% higher without four-phonon scattering, the same with one isotope of each element, and 1% lower by relaxation times, which treat every collision as resisting the flow. Tunnelling between modes gives 28% of it, or 0.28 W/(m K), which is left out of the shares of the heat above. Our own correction for the longest sound waves, which phono3py's mesh samples poorly, gives 11% of the conductivity. In grains of 100 nm, whose walls scatter every phonon, it is 0.85 W/(m K), or 87% as much. That includes 0.28 W/(m K) of tunnelling, which was calculated again with the walls' scattering added to the modes' widths. Of the heat in those grains, tunnelling aside, half is carried below 72 cm⁻¹ and nine tenths below 447, and the lowest three branches carry 49%. With tunnelling, the conductivity within such a grain is 0.98 W/(m K) along a, 0.53 along b and 1.05 along c. Tunnelling isn't calculated again for the mean values without four-phonon scattering and with one isotope of each element, but is held at 0.28 W/(m K).", "By the fitted force constants, the lowest optical mode at Γ is 51 cm⁻¹, moving the atoms mostly along c, with 88% of its kinetic energy on Ca (65% on Ca1 and 18% on Ca3) and 12% on As; and the lowest mode of the waves that double the cell, at the zone-boundary point q = (1, 0, 0) ≡ (0, 1, 0), is 37 cm⁻¹, moving the atoms mostly along c, with 38% of its kinetic energy on Ca (24% on Ca3 and 14% on Ca2), 34% on Te and 25% on As. Under 40 cm⁻¹ the fit can be off by tens of cm⁻¹, and can hide a weak instability. A mode can be low because its atoms are heavy, so these shares needn't show which atom is held most loosely.", "At 600 K its phonons are strongly damped. Heat then also shifts their frequencies, which is left out, and can change the value by a third or more.", "A separate calculation of its harmonic spectrum, by frozen waves, found no imaginary mode at its own wavevectors."]}, "run_times": {"this_property": ["Drawing of randomly displaced supercells: 2 s on 4 vCPUs (AMD EPYC).", "r²SCAN+rVV10 single point, 104 runs: from 10 s (42 atoms, 2×2×2 k-mesh) to 50 s (70 atoms, 12 k-points) on 16 vCPUs (AMD EPYC), summing to 35 min.", "r²SCAN DFPT permittivity and Born charges with their ground state (14 atoms, 72 k-points, 6×6×6 k-mesh for the density and further k-points of its own for the field's response): 90 s on 16 vCPUs (AMD EPYC).", "phono3py and FourPhonon, phonon Boltzmann transport with three-phonon scattering and randomly sampled four-phonon processes, after a fit of force constants to given forces (14 atoms, 486 three-phonon q-points): 4.8 min on 16 vCPUs (AMD EPYC).", "Together these used 11 vCPU-hours."]}}